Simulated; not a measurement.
{"formula": "La3TeO7", "space_group": "Cmcm", "property": "optical response and colour of a metal", "method": {"name": "r²SCAN", "program": "dft", "known_error": "In our tests on 21 metals, its reflectance near 633 nm missed the measured one by 4 percentage points in the median, but by 19 to 28 in copper, TiN and AuAl₂, and in an earlier test by 38 in VN."}, "notes": ["The spectrum is that of independent particles, without local fields or spin–orbit coupling. The free electrons' damping isn't calculated, but taken as 0.1 eV. The transitions between bands are smeared by 0.1 eV, and their lifetimes, which would smooth peaks and dips, are left out.", "A reflectance is a flat surface's at normal incidence, and the colour is that of its mirror reflection in daylight. They and ε are means over polarisations. The film is free-standing and has that mean ε, and the sunlight is AM1.5G. The sphere is far smaller than the wavelength, and a value for a range is a mean over photon energy.", "The lowest plasmon is taken as the first energy at which ε₁ rises through zero with an ε₂ under 2, or under 5 if that zero is sharp. The strongest peak of energy loss can lie far higher."], "caution": "Some of these results are doubtful; see the notes after them.", "structure": {"cell": {"a": 7.792, "b": 11.145, "c": 7.956}, "sites": [["La", "4a", 0, 0, 0], ["La", "8g", 0.2375, 0.2627, 0.25], ["Te", "4b", 0, 0.5, 0], ["O", "4c", 0, 0.1339, 0.25], ["O", "4c", 0, 0.4516, 0.25], ["O", "4c", 0, 0.8712, 0.25], ["O", "16h", 0.194, 0.3769, 0.5235]], "relaxed_in": "r²SCAN", "starting_structure": "a calculated one from the Alexandria database"}, "values": {"unscreened_plasma_energy_of_free_electrons_eV": 1.49, "least_unscreened_plasma_energy_over_polarisations_eV": 0.33, "polarisation_of_plasmon_and_onset": "along c", "lowest_plasmon_eV": 1.17, "interband_onset_eV": 3.36, "width_of_clear_window_above_plasmon_eV": 2.19, "reflectance_percent": {"450 nm": 18, "550 nm": 14, "633 nm": 13, "650 nm": 13}, "permittivity_at_633_nm": {"ε1": 4.6, "ε2": 0.03}, "interband_ε2": {"0.5 eV": 0.02, "0.75 eV": 0.02, "1 eV": 0.02, "1.25 eV": 0.01, "1.5 eV": 0.01, "2 eV": 0.0, "3 eV": 1.6, "5 eV": 0.79}, "colour_CIELAB": {"L*": 45, "a*": 0, "b*": -7, "C*": 7}, "sunlight_absorbed_by_an_opaque_piece_percent": 82, "daylight_through_a_10_nm_film_percent": 95, "width_of_hyperbolic_range_eV": 0.81, "absorption_of_a_small_sphere_in_water_um2_per_um3": {"400 to 700 nm": 1.4, "700 to 1350 nm": 2.1}, "mean_interband_ε2_from_800_to_2500_nm": 0.02}, "ground_state": {"method": "r²SCAN", "program": "dft", "energy_above_hull_meV_per_atom": 86, "magnetic_order": "none"}, "notes_on_the_results": {"notes": ["The free electrons' plasma energy is 1.49 eV (0.3 along a, 0.5 along b and 2.5 along c). The plasmon is given for light polarised along c, where the crystal conducts best. With the transitions between bands, the lowest plasmon lies at 1.17 eV, where that polarisation's ε₁ rises through zero and ε₂, with the free electrons' part, is 0.40. By axis, the lowest plasmons are: none under 8 eV (a zero at 0.11 eV is too damped) along a, none under 8 eV (a zero at 0.19 eV is too damped) along b and 1.17 eV along c.", "Up to 8 eV, the mean ε₂ of the transitions between bands has local peaks of 2.6 at 3.8 eV and 7.0 at 7.1 eV. For light polarised along c, the ε₂ of the transitions between bands first reaches 1 at 3.36 eV. It stays under 1 from the plasmon up to 3.36 eV, which is a clear window of 2.19 eV.", "At 633 nm, depending on the polarisation, it reflects 16% along a, 15% along b and 8% along c, a contrast of 8 points.", "Between 0.5 and 5 eV, a small sphere of it in water absorbs with its most prominent peak at 0.88 eV, where its cross-section for each volume is 34 μm² per μm³ and ε is −3.5 + 0.92i for the polarisation that absorbs most. The sphere's plasmon needs ε₁ near −3.5 and a small ε₂.", "From 0.3 eV, the lowest energy that is looked at, to 1.11 eV the crystal is hyperbolic: ε₁ is negative for one polarisation and positive for another, and in both larger in size than ε₂. The loss matters least at 0.67 eV, where ε is 4.7 + 0.04i along a, 4.3 + 0.13i along b and −9.2 + 2.1i along c. Its upper end is set by the negative ε₁, and just beyond it ε is −0.40 + 0.45i along c.", "Its free electrons move almost only along one direction. Such a metal often opens a gap by a Peierls distortion, which needs a larger cell or less symmetry than the relaxation allows. r²SCAN misplaces the f levels of La, so the transitions from or to them are unreliable.", "The remaining notes are on the crystal's structure and ground state.", "The ground state's Fermi level lies about 0.8 eV above a gap of about 1.6 eV, with 2 electrons between them for every 22 atoms, and about 1.1 eV below a gap of about 0.9 eV, with 2 holes between them for every 22 atoms.", "By the formula's charges, its Te has a partly filled s shell, so in the real crystal those ions may split into two valences and open a gap. In our tests BaBiO₃, SrBiO₃ and BiO₂ were metals with one Bi site, but had gaps in lower forms with two."]}, "run_times": {"this_property": ["r²SCAN single point with independent-particle optics (22 atoms, 192 k-points, 96-point k-mesh for the optics, 268 bands, k·p interpolation between the k-points): 77 s on 16 vCPUs (AMD EPYC)."]}}